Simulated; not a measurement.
{"formula": "CsRb5Br6", "space_group": "C2/m", "property": "relaxed structure and formation energy", "method": {"name": "r²SCAN+rVV10", "program": "dft"}, "notes": ["A learned potential took the relaxation's first steps, and DFT finished it. No distortion of lower symmetry was looked for, except any that an order of spins or orbitals brings, so the crystal may be unstable against one.", "The hull is built from a list of measured and predicted phases of these elements, in the same method. Most of those were relaxed by a learned potential and then loosely by DFT, which in a few left the potential's cell as it was.", "A label such as Rb1 counts that element's sites, in the structure's order.", "The formation energy is relative to bcc Cs, bcc Rb and solid Br₂.", "Our list of phases has no other structure of this formula, so none was compared.", "The gap of a halide in r²SCAN+rVV10 is typically 25 to 35% too narrow, by our tests."], "values": {"formation_energy_eV_per_atom": -1.984, "energy_above_hull_meV_per_atom": 13, "cohesive_energy_eV_per_atom": 3.14, "band_gap_eV": 4.84, "gap_is_direct": true, "least_direct_gap_eV": 4.84, "density_g_per_cm3": 3.49, "volume_Å3_per_atom": 41.28, "magnetic_order": "none", "dimensions_of_bonding": 3, "is_polar": false, "nearest_neighbours_Å": {"Rb–Br": 3.37, "Cs–Br": 3.54}, "neighbours": {"Cs": "6 Br (2 at 3.54 and 4 at 3.55 Å) [CsBr₆ octahedron]", "Rb1": "6 Br (2 at 3.37 and 4 at 3.46 Å) [RbBr₆ octahedron, angles 87 to 93°]", "Rb2": "6 Br (2 at 3.44 and 4 at 3.45 Å) [RbBr₆ octahedron]", "Rb3": "6 Br (2 at 3.39, 2 at 3.44 and 2 at 3.47 Å) [RbBr₆ octahedron]", "Br1": "5 Rb (1 at 3.37, 2 at 3.44 and 2 at 3.45 Å) and 1 Cs at 3.54 Å", "Br2": "5 Rb at 3.39 to 3.47 Å and 1 Cs at 3.55 Å"}, "lowest_mixture_of_other_formulas": [{"formula": "RbBr", "space_group": "Pm-3m", "share_of_atoms": 0.833, "formation_energy_eV_per_atom": -1.985, "structure_is_from": "the Materials Project"}, {"formula": "CsBr", "space_group": "Pm-3m", "share_of_atoms": 0.167, "formation_energy_eV_per_atom": -2.06, "structure_is_from": "the Materials Project"}], "energy_above_that_mixture_meV_per_atom": 13}, "structure": {"cell": {"a": 8.469, "b": 14.663, "c": 8.463, "beta": 109.5}, "sites": [["Cs", "2a", 0, 0, 0], ["Rb", "2d", 0, 0.5, 0.5], ["Rb", "4g", 0, 0.3327, 0], ["Rb", "4h", 0, 0.1642, 0.5], ["Br", "4i", 0.2582, 0, 0.7458], ["Br", "8j", 0.2432, 0.3286, 0.7443]], "relaxed_in": "r²SCAN+rVV10", "before_relaxation": {"source": "a calculated one from the Alexandria database", "space_group": "C2/m", "cell": {"a": 8.651, "b": 14.981, "c": 8.653, "beta": 109.52}, "sites": [["Cs", "2a", 0, 0, 0], ["Rb", "2d", 0, 0.5, 0.5], ["Rb", "4g", 0, 0.3333, 0], ["Rb", "4h", 0, 0.1653, 0.5], ["Br", "4i", 0.2567, 0, 0.7454], ["Br", "8j", 0.2448, 0.3293, 0.7456]]}}, "notes_on_the_results": {"notes": ["The RbBr in the mixture lies 3 meV per atom below its usual form, which is in space group Fm-3m (COD 9009737).", "The relaxed crystal is itself among the listed phases, one from Alexandria.", "No moments survive from a start with parallel spins.", "The band gap is direct, at Γ."], "on_the_method": {"known_error": "On compounds with a large volume per atom in our tests, it missed measured formation enthalpies by 0.06 eV per atom and volumes by 1.7% on average. Its competing phases and elements may have used any of our builds. Put on one zero, their energies agreed within 0.13 meV per atom in nine of ten, but about one magnetic run in fifty ended in another state."}}, "run_times": {"relaxation_and_ground_state": ["The learned potential PET-MAD, first guess at the structure, which DFT may not use (12 atoms): 11 s on 4 vCPUs (AMD EPYC).", "r²SCAN+rVV10 single point (12 atoms, 3×3×3 k-mesh, spin-polarised): 32 s on 4 vCPUs (Intel Xeon).", "r²SCAN+rVV10 relaxation, 2 runs (12 atoms): 5 s (3×3×3 k-mesh, 5 steps) and 6 s (100 k-points, 2 steps) on 16 vCPUs (AMD EPYC).", "r²SCAN+rVV10 single point with band energies (12 atoms, 3×3×3 k-mesh, bands at 75 k-points): 15 s on 16 vCPUs (Intel Xeon).", "r²SCAN+rVV10 single point with band energies (12 atoms, 3×3×3 k-mesh, bands at 5 k-points): 19 s on 4 vCPUs (Intel Xeon).", "Together these used 11 vCPU-minutes."]}}